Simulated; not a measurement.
{"formula": "V12WSn3", "space_group": "Pmmm", "property": "electric field gradients and quadrupole couplings", "method": {"name": "r²SCAN", "program": "dft", "known_error": "In our tests on 74 crystals, none a known magnet or with a U, 83 quadrupole couplings lay typically 10% from the measured ones, but small ones can be far off, and in four salts with nearly degenerate d orbitals Fe's Mössbauer splittings were mostly 1.6 to 3 times too large."}, "notes": ["The gradients are for atoms at rest. Vzz is the tensor's principal value of largest size. A coupling is the size of eQVzz/h, for the isotope's tabulated quadrupole moment Q (Stone, IAEA, INDC(NDS)-0833, 2021). A site's number counts its element's sites in the structure's order.", "Spin–orbit coupling is left out, which can move the gradients at and beside W and Sn. In our tests it moved some heavy elements' by next to nothing, and Bi's in Bi₂Se₃ by over half.", "We haven't compared a gradient at W with measurement, so the known error doesn't cover it.", "The gradients are those of the magnetic state, whose order, uneven filling of the orbitals or slight distortion can give a site a gradient or an asymmetry that the structure's symmetry forbids. Where it makes a site's atoms differ, the largest is given. An NQR line leaves out the hyperfine field of that order, which would split it."], "caution": "Some of these results are doubtful; see the notes after them.", "structure": {"cell": {"a": 4.915, "b": 4.926, "c": 9.818}, "sites": [["V", "2i", 0.26, 0, 0], ["V", "2j", 0.2505, 0, 0.5], ["V", "2r", 0, 0.5, 0.1178], ["V", "2r", 0, 0.5, 0.3726], ["V", "4v", 0.5, 0.2594, 0.241], ["W", "1f", 0.5, 0.5, 0], ["Sn", "1h", 0.5, 0.5, 0.5], ["Sn", "2q", 0, 0, 0.2488]], "relaxed_in": "r²SCAN", "starting_structure": "a calculated one from the Alexandria database"}, "values": {"sites": {"V1": {"Vzz_1e21_V_per_m2": 2.83, "asymmetry": 0.81, "Vzz_axis": "along c", "isotope": "51V", "quadrupole_coupling_size_MHz": 3.56, "highest_NQR_line_MHz": 0.709}, "V2": {"Vzz_1e21_V_per_m2": -0.82, "asymmetry": 0.36, "Vzz_axis": "along b", "isotope": "51V", "quadrupole_coupling_size_MHz": 1.03, "highest_NQR_line_MHz": 0.217}, "V3": {"Vzz_1e21_V_per_m2": -4.26, "asymmetry": 0.06, "Vzz_axis": "along a", "isotope": "51V", "quadrupole_coupling_size_MHz": 5.35, "highest_NQR_line_MHz": 1.15}, "V4": {"Vzz_1e21_V_per_m2": -1.33, "asymmetry": 0.47, "Vzz_axis": "along c (towards a neighbouring V)", "isotope": "51V", "quadrupole_coupling_size_MHz": 1.67, "highest_NQR_line_MHz": 0.349}, "V5": {"Vzz_1e21_V_per_m2": -1.78, "asymmetry": 0.57, "Vzz_axis": "at 84° to its shortest bond (to V)", "isotope": "51V", "quadrupole_coupling_size_MHz": 2.24, "highest_NQR_line_MHz": 0.463}, "W": {"Vzz_1e21_V_per_m2": -5.86, "asymmetry": 0.39}, "Sn1": {"Vzz_1e21_V_per_m2": 2.74, "asymmetry": 0.29}, "Sn2": {"Vzz_1e21_V_per_m2": -0.81, "asymmetry": 0.3}}}, "ground_state": {"method": "r²SCAN", "program": "dft", "energy_above_hull_meV_per_atom": 32, "magnetic_order": "antiferromagnetic"}, "notes_on_the_results": {"notes": ["By Löwdin's projections, V1's d orbitals hold 4.00 electrons, and dxy + dx²−y² − (dxz + dyz)/2 − dz² is +0.16, with z along the axis of Vzz; V3's d orbitals hold 4.02 electrons, and dxy + dx²−y² − (dxz + dyz)/2 − dz² is +0.04, with z along the axis of Vzz; V5's d orbitals hold 4.03 electrons, and dxy + dx²−y² − (dxz + dyz)/2 − dz² is +0.02, with z along the axis of Vzz. These counts move charge from anions to cations, so they compare only between sites with like neighbours, and to about 0.03 electron. A positive imbalance makes Vzz more positive, but uneven p orbitals, which aren't counted, often outweigh it.", "At W, Sn1 and Sn2, a coarser mesh of k-points may change the gradient by up to a quarter, or by 0.04 × 10²¹ V/m² where it is small.", "Where the asymmetry is near 1, Vzz's sign and axis say little.", "The remaining notes are on the crystal's structure and ground state.", "DFT often gives a metal weak moments that the real one lacks, so this one's may not be real.", "In its magnetic order, a distortion strains the crystal by up to 0.3% and shifts atoms by up to 0.02 Å, which is averaged out in the structure that is given."]}, "run_times": {"this_property": ["r²SCAN single point with electric field gradients, 2 runs (16 atoms, spin-polarised): 5.7 min (360 k-points) and 10 min (800 k-points) on 16 vCPUs (AMD EPYC).", "r²SCAN single point (16 atoms, 392 k-points, spin-polarised): 7.0 min on 16 vCPUs (AMD EPYC).", "Together these used 6.2 vCPU-hours."]}}